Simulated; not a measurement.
{"formula": "LaMg2PtIn", "space_group": "I4mm", "property": "relaxed structure and formation energy", "method": {"name": "r²SCAN", "program": "dft", "known_error": "On alloys and other crystals with few anions or none in our tests, it missed measured formation enthalpies by 0.05 eV per atom and volumes by 1.5% on average. Its competing phases and elements may have used any of our builds. Put on one zero, their energies agreed within 0.13 meV per atom in nine of ten, but about one magnetic run in fifty ended in another state."}, "notes": ["A learned potential took the relaxation's first steps, and DFT finished it. No distortion of lower symmetry was looked for, except any that an order of spins or orbitals brings, so the crystal may be unstable against one.", "The values with spin–orbit coupling rest on a further run, with no atom moved. All the others leave it out.", "The hull is built from a list of measured and predicted phases of these elements, in the same method. Most of those were relaxed by a learned potential and then loosely by DFT, which in a few left the potential's cell as it was.", "In our tests the cohesive energies of 22 transition metals missed by 0.4 eV per atom on average, and a compound carries its elements' errors in proportion.", "The states at the Fermi level are averaged over about 0.1 eV.", "The formation energy is relative to double hcp La, hcp Mg, fcc Pt and tetragonal In.", "Our list of phases has no other structure of this formula, so none was compared."], "values": {"formation_energy_eV_per_atom": -0.682, "energy_above_hull_meV_per_atom": 62, "cohesive_energy_eV_per_atom": 3.77, "band_gap_eV": 0.0, "states_at_fermi_level_per_eV_per_atom": 0.51, "unenhanced_sommerfeld_coefficient_mJ_per_K2_per_mol_of_atoms": 1.19, "density_g_per_cm3": 6.9, "volume_Å3_per_atom": 23.94, "magnetic_order": "none", "formation_energy_with_spin_orbit_eV_per_atom": -0.673, "band_gap_with_spin_orbit_eV": 0.0, "states_at_fermi_level_with_spin_orbit_per_eV_per_atom": 0.5, "dimensions_of_bonding": 3, "is_polar": true, "nearest_neighbours_Å": {"Mg–Pt": 2.75, "Pt–In": 2.79, "La–Pt": 3.22}, "neighbours": {"La": "4 Pt at 3.22 Å, 4 In at 3.43 Å and 4 Mg at 3.58 Å", "Mg": "2 Pt at 2.75 Å, 2 In at 2.98 Å, 4 Mg at 3.01 Å and 2 La at 3.58 Å", "Pt": "4 Mg at 2.75 Å, 1 In at 2.79 Å and 4 La at 3.22 Å", "In": "1 Pt at 2.79 Å, 4 Mg at 2.98 Å and 4 La at 3.43 Å"}, "lowest_mixture_of_other_formulas": [{"formula": "La3Mg4In4", "space_group": "Immm", "share_of_atoms": 0.367, "formation_energy_eV_per_atom": -0.523, "structure_is_from": "Alexandria"}, {"formula": "LaMg5Pt3", "space_group": "Pnma", "share_of_atoms": 0.3, "formation_energy_eV_per_atom": -0.831, "structure_is_by_analogy": true}, {"formula": "LaPtIn", "space_group": "P-62m", "share_of_atoms": 0.2, "formation_energy_eV_per_atom": -1.104, "structure_is_from": "the Materials Project"}, {"formula": "Mg3Pt", "space_group": "P6_3cm", "share_of_atoms": 0.133, "formation_energy_eV_per_atom": -0.62, "structure_is_from": "the Materials Project"}], "energy_above_that_mixture_meV_per_atom": 62}, "structure": {"cell": {"a": 4.253, "c": 13.238}, "sites": [["La", "2a", 0, 0, 0], ["Mg", "4b", 0, 0.5, 0.2179], ["Pt", "2a", 0, 0, 0.5864], ["In", "2a", 0, 0, 0.3759]], "relaxed_in": "r²SCAN", "before_relaxation": {"source": "a calculated one from the Open Quantum Materials Database", "space_group": "I4mm", "cell": {"a": 4.313, "c": 12.797}, "sites": [["La", "2a", 0, 0, 0], ["Mg", "4b", 0, 0.5, 0.222], ["Pt", "2a", 0, 0, 0.5923], ["In", "2a", 0, 0, 0.3787]]}}, "notes_on_the_results": {"notes": ["No lower state came from starting with parallel or opposed spins."]}, "run_times": {"relaxation_and_ground_state": ["The learned potential PET-MAD, first guess at the structure, which DFT may not use (5 atoms): 15 s on 4 vCPUs (AMD EPYC).", "r²SCAN single point, 9 runs: from 7 s (5 atoms, 256 k-points, light settings) to 28 s (10 atoms, 128 k-points, spin-polarised, light settings) on 4 vCPUs, summing to 2.1 min.", "r²SCAN single point (10 atoms, 144 k-points, spin-polarised, light settings): 13 s on 16 vCPUs (AMD EPYC).", "r²SCAN relaxation (5 atoms, 400 k-points, 5 steps): 19 s on 4 vCPUs (AMD EPYC).", "r²SCAN single point with band energies (5 atoms, 400 k-points, bands at 172 k-points): 21 s on 4 vCPUs (AMD EPYC).", "r²SCAN single point with density of states (5 atoms, 147 k-points, 1,176-point k-mesh for the density of states): 14 s on 4 vCPUs (AMD EPYC).", "r²SCAN+SOC single point with density of states (5 atoms, 147 k-points, 1,176-point k-mesh for the density of states): 18 s on 16 vCPUs (AMD EPYC).", "Together these used 21 vCPU-minutes."]}}